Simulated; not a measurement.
{"formula": "BaCa3Mg4", "space_group": "P4/mmm", "property": "relaxed structure and formation energy", "method": {"name": "r²SCAN", "program": "dft", "known_error": "On alloys and other crystals with few anions or none in our tests, it missed measured formation enthalpies by 0.05 eV per atom and volumes by 1.5% on average. Its competing phases and elements may have used any of our builds. Put on one zero, their energies agreed within 0.13 meV per atom in nine of ten, but about one magnetic run in fifty ended in another state."}, "notes": ["A learned potential took the relaxation's first steps, and DFT finished it. No distortion of lower symmetry was looked for, except any that an order of spins or orbitals brings, so the crystal may be unstable against one.", "The hull is built from a list of measured and predicted phases of these elements, in the same method. Most of those were relaxed by a learned potential and then loosely by DFT, which in a few left the potential's cell as it was.", "The states at the Fermi level are averaged over about 0.1 eV.", "A label such as Ca1 counts that element's sites, in the structure's order.", "The formation energy is relative to bcc Ba, fcc Ca and hcp Mg.", "Our list of phases has no other structure of this formula, so none was compared."], "values": {"formation_energy_eV_per_atom": -0.05, "energy_above_hull_meV_per_atom": 49, "cohesive_energy_eV_per_atom": 1.94, "band_gap_eV": 0.0, "states_at_fermi_level_per_eV_per_atom": 0.86, "unenhanced_sommerfeld_coefficient_mJ_per_K2_per_mol_of_atoms": 2.02, "density_g_per_cm3": 2.17, "volume_Å3_per_atom": 33.92, "magnetic_order": "none", "dimensions_of_bonding": 3, "is_polar": false, "nearest_neighbours_Å": {"Ca–Mg": 3.44, "Ba–Mg": 3.63}, "neighbours": {"Ba": "8 Mg at 3.63 Å and 6 Ca (2 at 4.02 and 4 at 4.11 Å)", "Ca1": "8 Mg at 3.44 Å and 2 Ba at 4.02 Å", "Ca2": "8 Mg at 3.63 Å, 2 Ca at 4.02 Å and 4 Ba at 4.11 Å", "Ca3": "8 Mg at 3.44 Å and 6 Ca (2 at 4.02 and 4 at 4.11 Å)", "Mg": "6 Ca (4 at 3.44 and 2 at 3.63 Å), 2 Ba at 3.63 Å and 1 Mg at 3.68 Å"}, "lowest_mixture_of_other_formulas": [{"formula": "CaMg2", "space_group": "P6_3/mmc", "share_of_atoms": 0.75, "formation_energy_eV_per_atom": -0.131, "structure_is_from": "the Materials Project"}, {"formula": "Ba", "share_of_atoms": 0.125}, {"formula": "Ca", "share_of_atoms": 0.125}], "energy_above_that_mixture_meV_per_atom": 49}, "structure": {"cell": {"a": 5.81, "c": 8.037}, "sites": [["Ba", "1a", 0, 0, 0], ["Ca", "1b", 0, 0, 0.5], ["Ca", "1c", 0.5, 0.5, 0], ["Ca", "1d", 0.5, 0.5, 0.5], ["Mg", "4i", 0, 0.5, 0.2709]], "relaxed_in": "r²SCAN", "before_relaxation": {"source": "a calculated one from the Alexandria database", "space_group": "P4/mmm", "cell": {"a": 5.809, "c": 7.962}, "sites": [["Ba", "1a", 0, 0, 0], ["Ca", "1b", 0, 0, 0.5], ["Ca", "1c", 0.5, 0.5, 0], ["Ca", "1d", 0.5, 0.5, 0.5], ["Mg", "4i", 0, 0.5, 0.2713]]}}, "notes_on_the_results": {"notes": ["The relaxed crystal is itself among the listed phases, one from Alexandria.", "No moments survive from a start with parallel spins."]}, "run_times": {"relaxation_and_ground_state": ["The learned potential PET-MAD, first guess at the structure, which DFT may not use (8 atoms): 13 s on 4 vCPUs (AMD EPYC).", "r²SCAN single point, 4 runs (8 atoms): from 8 s (108 k-points, light settings) to 18 s (360 k-points) on 4 vCPUs (AMD EPYC), summing to 52 s.", "r²SCAN relaxation (8 atoms, 150 k-points, 5 steps): 19 s on 4 vCPUs (AMD EPYC).", "r²SCAN single point with band energies (8 atoms, 245 k-points, bands at 90 k-points): 8 s on 16 vCPUs (AMD EPYC).", "Together these used 7.7 vCPU-minutes."]}}